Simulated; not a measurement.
{"formula": "KLaCdBr6", "space_group": "P-31c", "property": "band gap", "method": {"name": "HSE06, without phonons or spin–orbit coupling, but for the values that name the coupling", "program": "dft"}, "notes": ["HSE06's band edges were sought on its k-mesh, at points where the ground state's bands lie at or near their edges, and where its own levels pointed to a narrower gap. So a place that symmetry doesn't fix is usually taken from those bands, and is only rough.", "The change that spin–orbit coupling makes to the gap is from HSE06 made self-consistent with it.", "Coordinates of k are in the reciprocal axes of the conventional cell."], "values": {"band_gap_eV": 4.76, "gap_type": "indirect, but nearly direct", "valence_top_at": "near k = (0.39, −0.17, 0.44)", "conduction_bottom_at": "Γ", "least_direct_gap_eV": 4.77, "least_direct_gap_at": "Γ", "band_gap_with_spin_orbit_eV": 4.63, "gap_type_with_spin_orbit": "direct", "valence_top_with_spin_orbit_at": "Γ", "least_direct_gap_with_spin_orbit_eV": 4.63}, "structure": {"cell": {"a": 7.365, "c": 13.72}, "sites": [["K", "2b", 0, 0, 0], ["La", "2c", "1/3", "2/3", 0.25], ["Cd", "2d", "2/3", "1/3", 0.25], ["Br", "12i", 0.0171, 0.374, 0.6302]], "relaxed_in": "r²SCAN+rVV10", "starting_structure": "a calculated one from the Alexandria database"}, "ground_state": {"method": "r²SCAN+rVV10", "program": "dft", "energy_above_hull_meV_per_atom": 71, "band_gap_eV": 4.06, "magnetic_order": "none"}, "notes_on_the_results": {"on_the_method": {"known_error": "In our tests on ten ionic halides to which it gave 4 to 6 eV, HSE06 was 1.1 to 2.6 eV narrower than the measured band gap."}}, "run_times": {"this_property": ["HSE06 single point with band energies (18 atoms, 12 k-points, bands at 4 k-points): 60 s on 16 vCPUs (Intel Xeon).", "r²SCAN+SOC single point with band energies (18 atoms, 12 k-points, with a search for the band edges over many further k-points): 30 s on 16 vCPUs (Intel Xeon).", "HSE06+SOC single point with band energies (18 atoms, 12 k-points, bands at 1 k-point): 2.2 min on 32 vCPUs (Intel Xeon).", "r²SCAN single point, 2 runs (18 atoms): 21 s (18 k-points) and 29 s (75 k-points) on 4 vCPUs (Intel Xeon).", "r²SCAN single point with band energies (18 atoms, 18 k-points, bands at 29 k-points): 18 s on 16 vCPUs (Intel Xeon).", "r²SCAN single point with band energies (18 atoms, 18 k-points, bands at 16 k-points): 39 s on 4 vCPUs (Intel Xeon).", "Together these used 1.7 vCPU-hours."]}}